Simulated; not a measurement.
{"formula": "C12H14N10O", "space_group": "P-1", "property": "orbital make-up of the electronic states", "method": {"name": "r²SCAN+rVV10, with Löwdin's projections of the states", "program": "our DFT code", "known_error": "In our tests on 61 crystals, our DFT code and VASP agreed within 0.05 eV on a centre and 1 point on a share nine times in ten, but another choice of orbitals often changes a share by 10 to 60% of itself, and typically moves a centre by 0.1 eV, or by 0.3 for an early metal's d and 0.7 for a metal's p."}, "notes": ["Our DFT code projects the states on free atoms' orbitals, made orthogonal by Löwdin's method, and our own script averages over energy, so counts and shares are approximate.", "A shell's centre is the mean energy of the middle 80% of its filled states, over all its element's atoms, and its marks are the means around their 10% and 90% points. Its count includes its share of the bonds, so a formally empty shell has one too.", "Energies are from the valence-band top, and states are counted down to −12 eV. A shell may have gaps between its marks, so its centre is a mean and needn't be a level. Weight in a distant band can pull a mark far out, and the centre too.", "The shares of the highest filled and the lowest empty state are means over any states that are degenerate with them. Those within 0.3 eV can differ, since a flatter band nearby can outweigh that state.", "The rest of the states lies in shells that aren't named, such as most elements' outer s, or in no orbital, as between the atoms.", "The remaining notes are on the crystal's structure and ground state.", "In a crystal of molecules, the gap in r²SCAN+rVV10 was typically 35 to 45% narrower than by G₀W₀ in our tests."], "caution": "Some of these results are doubtful; see the notes after them.", "values": {"filled_shells": {"C 2p": {"electrons_per_atom": 2.4, "centre_eV": -5.08, "lower_mark_eV": -9.6, "upper_mark_eV": -1.2}, "H 1s": {"electrons_per_atom": 0.5, "centre_eV": -6.6, "lower_mark_eV": -10.1, "upper_mark_eV": -3.3}, "O 2p": {"electrons_per_atom": 5.0, "centre_eV": -3.54, "lower_mark_eV": -7.4, "upper_mark_eV": -1.4}, "N 2p": {"electrons_per_atom": 3.9, "centre_eV": -4.05, "lower_mark_eV": -9.7, "upper_mark_eV": -0.4}}, "shares_within_0.3_eV_of_the_valence_band_top_percent": {"N 2p": 87, "C 2p": 10, "the rest": 2}, "shares_within_0.3_eV_of_the_conduction_band_bottom_percent": {"C 2p": 68, "N 2p": 27, "H 1s": 1, "the rest": 4}, "shares_of_the_highest_filled_state_percent": {"N 2p": 95, "C 2p": 3, "the rest": 2}, "shares_of_the_lowest_empty_state_percent": {"C 2p": 68, "N 2p": 27, "H 1s": 1, "the rest": 5}}, "structure": {"cell": {"a": 8.061, "b": 9.581, "c": 10.02, "alpha": 109.6, "beta": 95.26, "gamma": 107.19}, "sites": [["C", "2i", 0.0157, 0.3399, 0.25], ["C", "2i", 0.1463, 0.3658, 0.0647], ["C", "2i", 0.1781, 0.1879, 0.159], ["C", "2i", 0.2345, 0.143, 0.6534], ["C", "2i", 0.2545, 0.0653, 0.1603], ["C", "2i", 0.2765, 0.9683, 0.0287], ["C", "2i", 0.295, 0.1362, 0.4354], ["C", "2i", 0.2989, 0.038, 0.2861], ["C", "2i", 0.3377, 0.8454, 0.0196], ["C", "2i", 0.362, 0.9144, 0.2753], ["C", "2i", 0.3882, 0.3687, 0.6276], ["C", "2i", 0.3813, 0.8181, 0.1434], ["H", "2i", 0.0802, 0.9548, 0.6955], ["H", "2i", 0.0988, 0.6672, 0.5783], ["H", "2i", 0.0951, 0.6723, 0.3277], ["H", "2i", 0.1179, 0.8395, 0.4412], ["H", "2i", 0.1259, 0.53, 0.6495], ["H", "2i", 0.1135, 0.5009, 0.9501], ["H", "2i", 0.1788, 0.1332, 0.8441], ["H", "2i", 0.2436, 0.3872, 0.8879], ["H", "2i", 0.2442, 0.9893, 0.9319], ["H", "2i", 0.3522, 0.7724, 0.9153], ["H", "2i", 0.3992, 0.8961, 0.3732], ["H", "2i", 0.432, 0.7241, 0.1383], ["H", "2i", 0.4924, 0.5821, 0.792], ["H", "2i", 0.4785, 0.4129, 0.3778], ["O", "2i", 0.068, 0.7249, 0.4193], ["N", "2i", 0.0512, 0.4182, 0.161], ["N", "2i", 0.0774, 0.2239, 0.2535], ["N", "2i", 0.0912, 0.6254, 0.6598], ["N", "2i", 0.1605, 0.0701, 0.7362], ["N", "2i", 0.1797, 0.4313, 0.9671], ["N", "2i", 0.2143, 0.251, 0.0598], ["N", "2i", 0.2175, 0.0555, 0.5118], ["N", "2i", 0.3241, 0.2988, 0.7165], ["N", "2i", 0.3802, 0.2915, 0.4853], ["N", "2i", 0.4655, 0.526, 0.6834]], "relaxed_in": "r²SCAN+rVV10", "starting_structure": "a measured one from the Crystallography Open Database"}, "ground_state": {"method": "r²SCAN+rVV10", "program": "our DFT code", "energy_above_hull_meV_per_atom": 96, "magnetic_order": "none"}, "notes_on_the_results": {"notes": ["What a shell has below the lowest energy that is counted, as in the 2s bands of N, O and F, is left out, so its count can be short. That limit may run through a band here, so the marks and centres of H 1s may depend on it."]}, "run_times": {"this_property": ["Our DFT code, r²SCAN+rVV10 single point with density of states (74 atoms, 36 k-points, 336-point k-mesh for the density of states): 3.1 min on 16 vCPUs (AMD EPYC)."]}}